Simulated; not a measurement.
{"material": "amorphous SiO₂/largely crystalline HfO₂ with an oxide layer of 75% Dy and 25% Ba", "family": "dipole layers between amorphous silica and largely crystalline hafnia", "design": {"dopant": "Dy", "codopant": "Ba", "share": 25}, "added_cations_1e14_per_cm2": {"Ba": 1.81, "Dy": 5.44}, "method": "Learned potentials made this structure. NEP89 quenched the two films, and PET-MAD relaxed them, and then, with every mass set to 25 u, melted the middle of the stack at 5000 K, held it at 3200 K for 4.5 ps, cooled it to 1400 K in 9 ps and then to 100 K, and relaxed it. r²SCAN in our DFT code at 500 eV (PAW, Γ point, dipole correction) then relaxed it for up to 12 steps, towards 0.12 eV/Å. Atoms tagged 0 stayed where the potentials put them, and those tagged 2 moved as one body. The undoped stacks' and crystalline oxides' values were calculated beforehand in our DFT code, with the same PAW files. A threshold shift is the vacuum step of a blank, which is the same stack with a layer of HfO₂, less this stack's. The learned potential is poor for open 4f shells, so it melted Y in place of Dy, and only the DFT relaxation tells the two apart. There Dy is trivalent, with its 4f electrons held in the core, so their levels are left out of the gap.", "check_against_measurements": "This method missed its check: for six elements, differences between mean shifts were 0.32 V off, where 0.25 was allowed and predicting no change gives 0.44. That supports a large change's direction, and not its size. The other quantities are unchecked. No measured shift was compared for Ba. Measured with Dy alone, in other stacks: about −0.25 V from a 1 nm cap, of which an unknown share reached the interface (Van Elshocht et al., Journal of Vacuum Science and Technology B 27, 209, 2009).", "limits": "There is no silicon channel, gate metal or fixed charge, and the layer was put at the interface by hand. The potentials have no explicit long-range electrostatics. PET-MAD's energies favour large dipoles more than r²SCAN's do, so it probably exaggerates differences between layers. The slab's free faces can set its gap. The melt's height is fixed by an assumed volume for each oxide, which the added thickness mostly repeats.", "note": "This is one small glass. Its step scatters from glass to glass by 0.6 to 1.2 V, depending on the layer, so only the mean of many is a prediction. A state's shares are as our DFT code divides it among the atoms, and another division would give other shares.", "caution": "Some of these results are doubtful; see the notes after them.", "zero_of_the_shifts": "The blank only adds HfO₂ to HfO₂, which should shift nothing, yet its vacuum step lies 0.26 ± 0.05 V from that of the stack with no layer, for an unknown cause. So the zero of these shifts is unsure by about that much, and those from the blank were mostly more negative than the measured ones.", "threshold_shift_of_all_cells_V": {"mean": -0.667, "standard_error": 0.075, "cells": 128, "mean_from_the_stack_with_no_layer": -0.402}, "r2SCAN": {"vacuum_step_hafnia_less_silica_eV": -0.797, "slab_gap_eV": 4.148, "highest_filled_state_shares": {"O": 0.95, "Si": 0.0, "Hf": 0.05, "Dy": 0.0, "Ba": 0.0}, "lowest_empty_state_shares": {"O": 0.59, "Si": 0.03, "Hf": 0.06, "Dy": 0.23, "Ba": 0.09}, "threshold_shift_V": -0.821, "largest_force_left_eV_per_angstrom": 0.144, "dopants": {"Ba": {"effective_coordination_number": 5.08, "oxygen_bond_angstrom": 2.71, "share_of_its_oxygens_on_Si": 0.58, "share_of_its_oxygens_on_Hf": 0.58}, "Dy": {"effective_coordination_number": 5.0, "oxygen_bond_angstrom": 2.231, "share_of_its_oxygens_on_Si": 0.48, "share_of_its_oxygens_on_Hf": 0.48}}, "Si_O_Si_bridges": 42, "oxygens_on_one_Si": 12, "O_O_bonds": 0}, "structure_from_the_learned_potentials": {"cell_angstrom": [10.5, 10.5, 29.0], "elements": "O O O O Si O Si O O O O O Si O O Si Si Si O Si Si O O O Si O Si O O Si O O O Si O O O O O Si Si O O Si O O O O O Si Si O O O O O O Si Si O Si O O O Si Si O O Si O O Si O O Hf Hf O O O O O O O O O Hf Hf O Hf O Hf Hf Hf Hf O O Hf O Hf O O O O O O O O Hf Hf O Hf Hf Hf O O O Hf O O O O O O Hf O Hf O O O O O O Hf Hf O O O Hf O O O O Hf Hf O Dy O O O Dy O O Dy Dy Dy Dy O O Ba O O O Ba", "tags": "1011000011011110101110010000111011011111000100010111010000001110010100101121121211222112121112222122121112122222112222212112111112122121111222121111111111111111111", "positions_angstrom": [[2.266, 6.831, 10.082], [8.443, 6.073, 7.595], [6.256, 4.935, 12.076], [4.328, 8.496, 9.726], [9.724, 2.888, 8.077], [2.887, 0.908, 7.781], [4.263, 3.494, 6.749], [10.034, 6.24, 5.586], [0.747, 8.919, 10.015], [9.185, 0.563, 11.688], [4.219, 4.968, 6.082], [9.289, 6.65, 9.878], [3.528, 1.76, 9.012], [3.915, 5.902, 12.684], [4.302, 8.845, 16.617], [7.697, 0.242, 5.606], [2.793, 2.796, 11.66], [8.454, 5.959, 5.962], [5.372, 9.937, 11.808], [8.675, 10.352, 15.402], [4.692, 4.993, 11.617], [3.634, 6.554, 7.944], [2.22, 6.694, 5.78], [1.983, 4.173, 11.778], [1.938, 1.7, 6.695], [7.77, 4.581, 5.372], [6.352, 8.117, 5.866], [4.83, 7.526, 5.722], [7.585, 4.726, 9.741], [5.158, 9.834, 10.219], [8.798, 5.242, 12.017], [3.028, 2.708, 5.993], [8.925, 8.916, 8.78], [8.835, 5.423, 8.968], [8.655, 2.882, 6.889], [9.271, 1.986, 9.372], [3.774, 7.774, 14.43], [1.671, 6.193, 14.094], [2.515, 2.066, 10.217], [9.149, 2.016, 10.999], [7.491, 9.409, 8.25], [9.236, 10.458, 5.163], [0.541, 7.594, 7.68], [1.385, 7.78, 11.021], [6.641, 9.567, 5.134], [3.904, 3.24, 8.341], [10.012, 4.357, 8.711], [6.715, 9.717, 9.651], [6.643, 8.289, 7.449], [3.776, 6.962, 9.489], [7.533, 4.367, 11.328], [2.335, 8.139, 12.299], [7.672, 0.173, 7.241], [0.192, 6.982, 11.864], [0.144, 10.117, 7.448], [0.609, 8.67, 5.279], [5.844, 3.1, 6.578], [0.024, 8.908, 8.528], [0.727, 7.261, 6.08], [7.322, 1.73, 5.054], [9.118, 6.792, 11.464], [4.337, 3.404, 11.591], [4.666, 5.819, 10.213], [1.306, 0.767, 5.523], [0.179, 10.134, 5.817], [2.905, 6.962, 13.358], [0.671, 2.4, 7.496], [8.122, 7.833, 12.04], [3.73, 6.478, 6.346], [7.495, 7.1, 5.32], [4.664, 0.738, 9.56], [7.357, 3.101, 5.961], [0.05, 3.634, 18.135], [2.392, 1.92, 19.995], [7.404, 7.168, 23.518], [3.635, 5.427, 18.652], [10.067, 10.197, 14.497], [8.551, 1.918, 23.945], [10.343, 1.938, 20.263], [8.878, 3.67, 22.132], [6.085, 5.62, 15.655], [10.051, 7.281, 18.396], [3.301, 5.414, 23.943], [0.904, 3.665, 21.94], [0.865, 8.918, 23.898], [1.216, 0.235, 19.815], [1.202, 3.569, 19.856], [8.553, 8.916, 23.946], [6.516, 3.763, 19.805], [6.152, 3.67, 21.933], [3.759, 9.051, 18.546], [3.89, 1.885, 18.404], [1.087, 7.256, 19.834], [7.404, 3.668, 23.519], [3.307, 8.922, 23.942], [6.111, 8.92, 23.887], [4.743, 8.92, 22.412], [2.472, 7.25, 18.293], [9.995, 8.919, 22.423], [3.306, 1.919, 23.942], [2.591, 3.658, 18.184], [3.623, 3.668, 22.125], [10.453, 0.066, 18.254], [3.324, 5.541, 16.516], [2.248, 8.977, 20.05], [3.627, 7.169, 22.132], [2.523, 1.673, 12.808], [4.743, 1.92, 22.412], [7.407, 0.167, 23.519], [0.862, 1.92, 23.9], [9.994, 1.919, 22.424], [2.156, 3.667, 23.522], [6.472, 0.278, 19.829], [10.242, 8.966, 20.317], [8.876, 7.171, 22.127], [6.106, 5.419, 23.89], [2.156, 7.168, 23.523], [6.153, 7.167, 21.931], [0.906, 7.171, 21.939], [4.563, 2.114, 16.43], [3.626, 0.171, 22.126], [5.17, 3.868, 18.302], [4.971, 8.848, 20.254], [2.161, 0.168, 23.524], [2.623, 0.218, 18.152], [6.263, 7.146, 19.871], [10.23, 5.323, 20.157], [7.557, 5.626, 19.541], [5.058, 2.018, 20.205], [0.859, 5.423, 23.891], [8.617, 1.354, 16.035], [8.549, 5.421, 23.942], [4.74, 5.418, 22.414], [4.676, 6.898, 16.067], [6.11, 1.921, 23.886], [5.108, 6.96, 18.189], [4.995, 5.425, 20.321], [9.307, 5.284, 18.274], [7.78, 0.154, 18.354], [8.879, 0.168, 22.133], [0.905, 0.167, 21.943], [6.154, 0.168, 21.933], [9.062, 9.124, 18.534], [9.99, 5.422, 22.418], [10.221, 5.598, 16.468], [6.176, 3.631, 16.379], [2.227, 5.424, 20.071], [7.841, 3.801, 17.839], [0.652, 3.218, 14.555], [0.415, 4.698, 12.955], [8.841, 9.075, 16.463], [7.554, 2.082, 19.927], [0.428, 1.377, 13.406], [9.057, 1.881, 18.198], [1.383, 4.284, 16.292], [7.512, 9.819, 12.28], [7.352, 10.15, 14.41], [7.507, 8.686, 19.787], [0.72, 7.991, 15.942], [10.258, 2.81, 11.851], [5.102, 0.193, 18.432], [7.735, 2.773, 11.435], [4.574, 0.054, 14.726]]}, "structure_after_r2SCAN": {"cell_angstrom": [10.5, 10.5, 29.0], "elements": "O O O O Si O Si O O O O O Si O O Si Si Si O Si Si O O O Si O Si O O Si O O O Si O O O O O Si Si O O Si O O O O O Si Si O O O O O O Si Si O Si O O O Si Si O O Si O O Si O O Hf Hf O O O O O O O O O Hf Hf O Hf O Hf Hf Hf Hf O O Hf O Hf O O O O O O O O Hf Hf O Hf Hf Hf O O O Hf O O O O O O Hf O Hf O O O O O O Hf Hf O O O Hf O O O O Hf Hf O Dy O O O Dy O O Dy Dy Dy Dy O O Ba O O O Ba", "tags": "1011000011011110101110010000111011011111000100010111010000001110010100101121121211222112121112222122121112122222112222212112111112122121111222121111111111111111111", "positions_angstrom": [[2.244, 6.873, 10.059], [8.443, 6.073, 7.595], [6.288, 5.032, 12.098], [4.325, 8.518, 9.72], [9.724, 2.888, 8.077], [2.887, 0.908, 7.781], [4.263, 3.494, 6.749], [10.034, 6.24, 5.586], [0.765, 8.995, 9.982], [9.044, 0.59, 11.555], [4.219, 4.968, 6.082], [9.446, 6.659, 9.861], [3.538, 1.762, 9.013], [4.022, 6.076, 12.698], [4.399, 9.688, 16.272], [7.697, 0.242, 5.606], [2.784, 2.907, 11.673], [8.454, 5.959, 5.962], [5.373, 10.029, 11.78], [8.799, 10.639, 15.134], [4.722, 5.093, 11.642], [3.634, 6.554, 7.944], [2.22, 6.694, 5.78], [1.98, 4.293, 11.637], [1.938, 1.7, 6.695], [7.77, 4.581, 5.372], [6.352, 8.117, 5.866], [4.83, 7.526, 5.722], [7.601, 4.862, 9.764], [5.168, 9.859, 10.202], [8.842, 5.343, 12.014], [3.028, 2.708, 5.993], [8.922, 8.889, 8.757], [8.883, 5.462, 8.968], [8.655, 2.882, 6.889], [9.286, 2.051, 9.4], [3.799, 8.185, 14.26], [1.837, 6.376, 14.058], [2.592, 2.074, 10.273], [9.137, 2.076, 11.032], [7.491, 9.409, 8.25], [9.236, 10.458, 5.163], [0.541, 7.594, 7.68], [1.397, 7.869, 10.985], [6.641, 9.567, 5.134], [3.904, 3.24, 8.341], [10.012, 4.357, 8.711], [6.715, 9.715, 9.637], [6.643, 8.289, 7.449], [3.762, 6.992, 9.482], [7.57, 4.479, 11.34], [2.388, 8.27, 12.192], [7.672, 0.173, 7.241], [0.2, 7.138, 11.891], [0.144, 10.117, 7.448], [0.609, 8.67, 5.279], [5.844, 3.1, 6.578], [0.024, 8.908, 8.528], [0.727, 7.261, 6.08], [7.322, 1.73, 5.054], [9.147, 6.884, 11.424], [4.338, 3.51, 11.71], [4.653, 5.846, 10.207], [1.306, 0.767, 5.523], [0.179, 10.134, 5.817], [3.021, 7.194, 13.292], [0.671, 2.4, 7.496], [8.076, 7.883, 11.909], [3.73, 6.478, 6.346], [7.495, 7.1, 5.32], [4.694, 0.749, 9.505], [7.357, 3.101, 5.961], [0.265, 4.369, 17.835], [2.638, 2.712, 19.726], [7.671, 7.965, 23.22], [3.905, 6.221, 18.424], [10.034, 10.211, 14.105], [8.819, 2.715, 23.647], [10.584, 2.7, 19.943], [9.145, 4.466, 21.834], [6.517, 6.702, 15.388], [10.3, 8.016, 18.125], [3.568, 6.211, 23.645], [1.171, 4.462, 21.642], [1.132, 9.714, 23.6], [1.446, 1.025, 19.506], [1.408, 4.35, 19.565], [8.82, 9.713, 23.648], [6.791, 4.525, 19.537], [6.419, 4.467, 21.635], [4.003, 9.857, 18.243], [4.119, 2.688, 18.156], [1.337, 7.997, 19.522], [7.671, 4.465, 23.221], [3.574, 9.718, 23.644], [6.378, 9.716, 23.589], [5.01, 9.717, 22.114], [2.701, 7.934, 17.919], [10.262, 9.715, 22.125], [3.573, 2.715, 23.644], [2.82, 4.474, 17.952], [3.89, 4.465, 21.827], [10.684, 0.819, 17.932], [3.967, 6.089, 16.27], [2.494, 9.729, 19.676], [3.895, 7.966, 21.834], [2.487, 1.902, 12.914], [5.01, 2.717, 22.114], [7.674, 0.964, 23.221], [1.129, 2.716, 23.602], [10.262, 2.716, 22.126], [2.424, 4.464, 23.224], [6.728, 1.054, 19.507], [10.516, 9.752, 20.028], [9.143, 7.968, 21.829], [6.374, 6.216, 23.592], [2.424, 7.965, 23.225], [6.421, 7.964, 21.633], [1.173, 7.968, 21.641], [4.685, 2.989, 16.162], [3.894, 0.968, 21.828], [5.392, 4.637, 18.115], [5.235, 9.664, 19.955], [2.428, 0.964, 23.226], [2.854, 1.042, 17.866], [6.535, 7.957, 19.596], [10.462, 6.075, 19.846], [7.778, 6.4, 19.178], [5.343, 2.79, 19.928], [1.126, 6.219, 23.593], [9.202, 1.694, 15.49], [8.816, 6.218, 23.644], [5.007, 6.214, 22.116], [4.983, 7.76, 15.844], [6.378, 2.718, 23.588], [5.33, 7.855, 17.948], [5.262, 6.259, 20.037], [9.528, 6.011, 17.924], [8.014, 0.899, 17.984], [9.146, 0.965, 21.835], [1.172, 0.964, 21.645], [6.421, 0.964, 21.635], [9.315, 9.874, 18.301], [10.258, 6.218, 22.12], [10.48, 6.284, 16.171], [6.132, 4.705, 16.104], [2.475, 6.218, 19.823], [8.036, 4.567, 17.354], [0.816, 3.672, 14.602], [0.483, 4.902, 12.881], [8.965, 9.526, 16.318], [7.837, 2.866, 19.515], [0.375, 1.716, 13.702], [9.283, 2.619, 17.72], [1.719, 5.01, 16.018], [7.499, 9.866, 12.292], [7.355, 10.526, 14.36], [7.766, 9.517, 19.568], [0.922, 8.552, 15.655], [10.227, 2.856, 11.962], [5.339, 0.988, 18.118], [7.745, 2.893, 11.446], [4.701, 0.954, 14.498]]}, "notes_on_the_results": {"known_limit": "Where our DFT code holds a lanthanide's 4f shell in the core, it uses pslibrary's PAW files with an added f projector. That projector was set by agreement with VASP, so a repeat in VASP isn't wholly independent. "}, "run_times": ["melt and quench of 2 cells with the learned potential PET-MAD, 64 runs (163 atoms): 2,041 to 4,757 s each on 4 vCPUs (AMD EPYC, Intel Xeon).", "r²SCAN relaxation in our DFT code, 128 runs (163 atoms): 119 to 1,450 s each on 16 vCPUs (AMD EPYC, Intel Xeon).", "HSE06 single point in our DFT code, 4 runs (163 atoms): 458 to 1,595 s each on 16 vCPUs (AMD EPYC, Intel Xeon)."]}